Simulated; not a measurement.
{"formula": "Ba3Zn", "space_group": "Cmcm", "property": "Bader charges", "method": {"name": "r²SCAN+rVV10, with Bader's analysis of the density", "program": "our DFT code", "known_error": "In our tests on over 100 crystals, our DFT code's and VASP's mean charges of an element differed by 0.01 e in the median, and by about 0.3 e at most, in perchlorates, where our DFT code's match a calculation with all the electrons."}, "notes": ["Sites are numbered by element in the order of the structure's list, and are given only where an element's atoms differ by 0.05 e or more.", "A Bader charge is not an oxidation state: in a salt it's usually smaller, and in an alloy it also counts how the atoms share the space.", "Our own script averages the atoms' charges, and gives any maximum of the density on a bond between two like atoms of a non-metal or metalloid to those atoms.", "Electrons between the atoms, as in an electride, count as an atom's unless the density has a maximum there.", "The remaining notes are on the crystal's structure and ground state.", "r²SCAN+rVV10 can give a metal moments that are too large, or that the real one lacks, and can choose the wrong order."], "caution": "The crystal's structure or ground state is in some doubt; see the notes after the results.", "values": {"mean_charges_e": {"Ba": 0.57, "Zn": -1.62}, "charges_of_unlike_sites_e": {"Ba1": 0.52, "Ba2": 0.59}, "mean_basin_volumes_Å3": {"Ba": 47.1, "Zn": 48.9}, "electrons_outside_the_atoms_per_formula_unit": 0.08}, "structure": {"cell": {"a": 4.661, "b": 14.726, "c": 11.202}, "sites": [["Ba", "4c", 0, 0.0733, 0.25], ["Ba", "8f", 0, 0.3565, 0.0678], ["Zn", "4c", 0, 0.7483, 0.25]], "relaxed_in": "r²SCAN+rVV10", "starting_structure": "a calculated one from the Alexandria database"}, "ground_state": {"method": "r²SCAN+rVV10", "program": "our DFT code", "energy_above_hull_meV_per_atom": 39, "magnetic_order": "ferromagnetic"}, "notes_on_the_results": {"notes": ["The density has maxima away from the nuclei, whose 0.08 electrons per formula unit belong to no atom.", "The remaining notes are on the crystal's structure and ground state.", "Another structure of this formula, one from Alexandria in space group P4/mmm, lies 23 meV per atom below the crystal."]}, "run_times": {"this_property": ["Our DFT code, r²SCAN+rVV10 single point with Bader charges (8 atoms, 288 k-points, spin-polarised): 57 s on 16 vCPUs (AMD EPYC)."]}}